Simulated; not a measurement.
{"material": "Cr₃Ir on β-Ga₂O₃(001)", "family": "contacts to zinc oxide and gallium oxide", "design": {"semiconductor": "beta-Ga2O3", "face": "(001)", "contact": "Cr3Ir"}, "method": "Our DFT code. The contact is strained by up to 7% to fit the semiconductor's face, in up to eight orientations. For each, the learned potential PET-MAD searches where the two crystals end and how their outer atoms lie. Cells are ranked by its interface energy plus its energy for straining 1 nm of the contact. The lowest four, of those within 0.4 J/m² of the lowest, are relaxed in r²SCAN with PAW at 480 eV. Each alternates semiconductor and contact, with no vacuum and two interfaces, which are searched separately. Unless the face is polar, its barrier is the mean of the two. The electrostatic potential in the semiconductor's middle places the bulk's HSE06 band edges against r²SCAN's Fermi level, and the result is the mean over the cells. A cell's k-mesh is shifted to leave out the zone's centre and its other high-symmetry points, so that r²SCAN's narrow gap holds the Fermi level back less. VASP supplied the edges' small steps from the k-mesh to the true extrema, and the valence edge's rise by spin–orbit coupling.", "check_against_measurements": {"summary": "This method failed its comparison with measurements on such contacts. Against published electron barriers of 28 contacts on ZnO and β-Ga₂O₃, it was 0.57 eV off (root mean square), and 0.28 eV too low on average. The difference between two contacts was 0.75 eV off, which is worse than the 0.25 eV of predicting none, as it makes barriers vary with the metal far more than measured ones do. Compounds and interface energies are unchecked. That comparison came before the search was made to favour stoichiometric faces, and a rerun of most of its cases was still worse than predicting none. The calculated gaps of ZnO and β-Ga₂O₃ are only 2.50 and 4.19 eV, against a measured 3.35 (as quoted in Allen's thesis, University of Canterbury, 2008) and 4.88 (as quoted by Mock et al., Physical Review B 96, 245205, 2017), so hole barriers are probably too low. So these values are this method's, and aren't known to be a real contact's.", "properties": {}}, "no_result": "1 of its 1 cells gave no result, as their electrons didn't reach self-consistency, their distances or energies were impossible, or their runs were lost.", "run_times": ["structure search with the learned potential PET-MAD (188 atoms): 1,039 s on 16 vCPUs (AMD EPYC)."]}